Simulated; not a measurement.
{"formula": "Ba4GeP", "space_group": "I4_1/amd", "property": "magnetic ground state among collinear orders", "method": {"name": "r²SCAN", "program": "dft", "known_error": "On metals with no moment on V to Ni or in an f shell in our tests, it told rightly whether a magnet has a net moment or is an antiferromagnet in 4 of 7, gave moments to 7 of 18 that have no magnetic order, and made weak magnets' moments several times too large. Its competing phases and elements may have used any of our builds. Put on one zero, their energies agreed within 0.13 meV per atom in nine of ten, but about one magnetic run in fifty ended in another state."}, "notes": ["The moments are spins alone, and a site's is that within a sphere whose radius is about 0.4 of its atom's shortest bond.", "The polarisation is averaged over about 0.1 eV."], "caution": "Some of these results are doubtful; see the notes after them.", "structure": {"origin_choice": 2, "cell": {"a": 7.846, "c": 15.715}, "sites": [["Ba", "16f", 0.2546, 0, 0], ["Ge", "4a", 0, 0.75, 0.125], ["P", "4b", 0, 0.25, 0.375]], "relaxed_in": "r²SCAN", "starting_structure": "a calculated one from the Alexandria database"}, "values": {"magnetic_order": "ferromagnetic", "kind_of_order_is_decided_in_this_method": true, "net_moment_μB_per_formula_unit": 0.99, "magnetisation_T": 0.048, "site_moments_μB": {"Ba": 0.05, "Ge": -0.05}, "spin_polarisation_at_fermi_level_percent": 84, "whole_band_gap_of_the_insulating_spin_eV": 0.67, "list_of_orders": [{"order": "parallel spins", "energy_meV_per_magnetic_atom": 0}, {"order": "no moments", "energy_meV_per_magnetic_atom": 16.3}]}, "ground_state": {"method": "r²SCAN", "program": "dft", "energy_above_hull_meV_per_atom": 9}, "notes_on_the_results": {"notes": ["By their coarse meshes of k-points, the list's energies can be several meV off.", "DFT often gives a metal weak moments that the real one lacks, so this one's may not be real.", "This is the lowest state found from seven collinear starts. The list's distances and energies, per Ba or Ge atom, are from rougher runs with fewer k-points, on the structure relaxed from parallel spins. With the two compared states relaxed and with the full k-points, the best other state lies 15.1 meV per Ba or Ge atom higher. Most of the moment lies outside the spheres of the atoms that count as magnetic, so these energies aren't couplings between those atoms' spins.", "It is a half-metal, with its gap in the minority spin. The polarisation's average reaches an edge of that gap, so the polarisation isn't a half-metal's 100% in the other spin, and the crystal may only be near one."]}}